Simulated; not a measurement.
{"formula": "CsYMgS3", "space_group": "Cmcm", "property": "orbital make-up of the electronic states", "method": {"name": "r²SCAN+rVV10, with Löwdin's projections of the states", "program": "our DFT code", "known_error": "In our tests on 61 crystals, our DFT code and VASP agreed within 0.05 eV on a centre and 1 point on a share nine times in ten, but another choice of orbitals often changes a share by 10 to 60% of itself, and typically moves a centre by 0.1 eV, or by 0.3 for an early metal's d and 0.7 for a metal's p."}, "notes": ["Our DFT code projects the states on free atoms' orbitals, made orthogonal by Löwdin's method, and our own script averages over energy, so counts and shares are approximate.", "A shell's centre is the mean energy of the middle 80% of its filled states, over all its element's atoms, and its marks are the means around their 10% and 90% points. Its count includes its share of the bonds, so a formally empty shell has one too.", "Energies are from the valence-band top, and states are counted down to −17 eV. A shell may have gaps between its marks, so its centre is a mean and needn't be a level. Weight in a distant band can pull a mark far out, and the centre too.", "The shares of the highest filled and the lowest empty state are means over any states that are degenerate with them. Those within 0.3 eV can differ, since a flatter band nearby can outweigh that state.", "The rest of the states lies in shells that aren't named, such as most elements' outer s, or in no orbital, as between the atoms. Most metals' empty p shells aren't projected on, so their neighbours' counts and shares take in part of that weight.", "The empty d shell of Cs isn't projected on, so the other atoms' shares take in part of that weight.", "The d shell of Y is wide enough to take in part of the neighbours' states, so its weight in the filled states can be too high.", "These states are calculated without spin–orbit coupling, which would split Cs 5p.", "The remaining notes are on the crystal's structure and ground state.", "The gap in r²SCAN+rVV10 is typically 20 to 30% too narrow, by our tests."], "structure": {"cell": {"a": 4.087, "b": 15.264, "c": 10.752}, "sites": [["Cs", "4c", 0, 0.2635, 0.25], ["Y", "4a", 0, 0, 0], ["Mg", "4c", 0, 0.542, 0.25], ["S", "4c", 0, 0.9521, 0.25], ["S", "8f", 0, 0.3844, 0.5535]], "relaxed_in": "r²SCAN+rVV10", "starting_structure": "a calculated one from the Open Quantum Materials Database"}, "values": {"filled_shells": {"Cs 5p": {"electrons_per_atom": 6.0, "centre_eV": -7.34, "lower_mark_eV": -7.7, "upper_mark_eV": -7.1}, "Y 4d": {"electrons_per_atom": 1.8, "centre_eV": null, "lower_mark_eV": null, "upper_mark_eV": -1.0}, "S 3p": {"electrons_per_atom": 5.1, "centre_eV": -1.39, "lower_mark_eV": -2.8, "upper_mark_eV": -0.3}}, "shares_within_0.3_eV_of_the_valence_band_top_percent": {"S 3p": 96, "Y 4d": 1, "the rest": 4}, "shares_within_0.3_eV_of_the_conduction_band_bottom_percent": {"Y 4d": 79, "S 3p": 5, "the rest": 16}, "shares_of_the_highest_filled_state_percent": {"S 3p": 97, "the rest": 3}, "shares_of_the_lowest_empty_state_percent": {"Y 4d": 89, "the rest": 10}}, "ground_state": {"method": "r²SCAN+rVV10", "program": "our DFT code", "energy_above_hull_meV_per_atom": 40, "magnetic_order": "none"}, "notes_on_the_results": {"notes": ["Part of Y 4d lies far down, among the s bands, which pull its lower mark down to −11.1 eV, and can pull its centre too, which comes out at −2.85 eV, so neither is given as a value.", "The highest energy at which Cs 5p holds most of the states is −7.00 eV, and the next band begins 3.25 eV above that."]}, "run_times": {"this_property": ["Our DFT code, r²SCAN+rVV10 single point with density of states (12 atoms, 147 k-points, 1,176-point k-mesh for the density of states): 36 s on 16 vCPUs (AMD EPYC)."]}}